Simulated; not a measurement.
{"formula": "Mg3Pd2Ga", "space_group": "P4/mmm", "property": "plasma frequency and Fermi velocity", "method": {"name": "r²SCAN", "program": "The DFT code and BoltzTraP2 26.3.1", "known_error": "In our tests on 28 metals, its plasma frequencies missed the measured ones by 13% in the median and were mostly too high, most of all in the magnets Fe and FeSn, at 1.7 and 2.6 times the measured."}, "notes": ["BoltzTraP2 interpolated the bands from 1265 irreducible k-points. The sums over the Fermi surface are at 300 K, without spin–orbit coupling. The plasma frequency is Drude's, unscreened. All electrons are taken to have one mean free path λ, which isn't calculated. Correlations that make electrons heavier are left out."], "values": {"plasma_frequency_eV": 7.01, "rms_fermi_velocity_1e5_m_per_s": 10.1, "resistivity_times_mean_free_path_1e-16_ohm_m2": 10.7, "lowest_plasma_frequency_eV": 6.55, "highest_plasma_frequency_eV": 7.22, "resistivity_times_mean_free_path_along_best_axis_1e-16_ohm_m2": 9.81, "resistivity_times_mean_free_path_along_worst_axis_1e-16_ohm_m2": 12.9}, "structure": {"cell": {"a": 3.185, "c": 9.782}, "sites": [["Mg", "1a", 0, 0, 0], ["Mg", "2g", 0, 0, 0.3172], ["Pd", "2h", 0.5, 0.5, 0.1626], ["Ga", "1d", 0.5, 0.5, 0.5]], "relaxed_in": "r²SCAN", "starting_structure": "a calculated one from the Alexandria database"}, "ground_state": {"method": "r²SCAN", "program": "dft", "energy_above_hull_meV_per_atom": 59, "magnetic_order": "none"}, "notes_on_the_results": {"notes": ["The plasma frequency is 7.22 eV in the ab plane and 6.55 along c, with a root mean square of 7.01. On their own k-mesh, these sums have 0.31 states per eV and atom at the Fermi level.", "The resistivity times λ is 9.81 × 10⁻¹⁶ Ω m² in the ab plane and 12.9 along c, with a harmonic mean of 10.7.", "The remaining notes are on the crystal's structure and ground state.", "The crystal lies 59 meV per atom above another structure of this formula, one built by analogy with a form of Mg₃Ni₂Ga, in space group Fd-3m."]}, "run_times": {"this_property": ["r²SCAN single point with band energies, 5 runs (6 atoms, 432 k-points): from 14 s (bands at 84 k-points) to 28 s (bands at 320 k-points) on 4 vCPUs (Intel Xeon), summing to 1.9 min.", "r²SCAN single point with band energies, 2 runs (6 atoms, 432 k-points): 14 s (bands at 484 k-points) and 16 s (bands at 1,265 k-points) on 16 vCPUs (Intel Xeon).", "BoltzTraP2, band interpolation and Boltzmann transport, 4 runs (6 atoms, 4 bands): from 10 s (84 irreducible k-points) to 17 s (1,265 irreducible k-points) on 4 vCPUs (Intel Xeon), summing to 49 s.", "Together these used 19 vCPU-minutes."]}}